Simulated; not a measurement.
{"formula": "MgGa2Br2Cl6", "space_group": "P-3", "property": "effective masses", "method": {"name": "r²SCAN+rVV10 without spin–orbit coupling or phonons, as the bare bands' conductivity masses, averaged over each edge's carriers at 300 K", "program": "The DFT code and BoltzTraP2 26.3.1", "known_error": "We have no test on bands as narrow as its holes', whose masses depend strongly on the functional, and whose real carriers often hop as small polarons, while in our tests the electrons' masses of 12 semiconductors were 8% off HSE06's."}, "notes": ["A carrier's mass is the harmonic mean over directions.", "The distance to the next band is the least at one k-point, among the states within 0.1 eV of the edge.", "A density-of-states mass gives the effective density of states at 300 K, and can lie under the conductivity mass where a band isn't parabolic.", "Coordinates of k are in the reciprocal axes of the conventional cell.", "The remaining notes are on the crystal's structure and ground state.", "The gap of a halide in r²SCAN+rVV10 is typically 25 to 35% too narrow, by our tests."], "values": {"electron_mass_mₑ": 0.71, "electron_masses_by_direction_mₑ": {"in the ab plane": 0.63, "along c": 0.94}, "electron_density_of_states_mass_mₑ": 0.68, "effective_density_of_conduction_states_at_300_K_per_cm3": 1.4e+19, "conduction_bottom_at": "Γ", "distance_to_the_next_conduction_band_eV": 0.42, "hole_mass_mₑ": 10, "hole_masses_by_direction_mₑ": {"in the ab plane": 8.5, "along c": 19}, "hole_density_of_states_mass_mₑ": 8.9, "effective_density_of_valence_states_at_300_K_per_cm3": 6.7e+20, "valence_top_at": "near k = (0.67, −0.33, 0.21)", "distance_to_the_next_valence_band_eV": 0.1}, "structure": {"cell": {"a": 6.152, "c": 10.577}, "sites": [["Mg", "1a", 0, 0, 0], ["Ga", "2d", "1/3", "2/3", 0.2155], ["Br", "2d", "1/3", "2/3", 0.428], ["Cl", "6g", -0.0034, 0.3295, 0.1387]], "relaxed_in": "r²SCAN+rVV10", "starting_structure": "a calculated one from the Alexandria database"}, "ground_state": {"method": "r²SCAN+rVV10", "program": "dft", "energy_above_hull_meV_per_atom": 39, "magnetic_order": "none"}, "run_times": {"this_property": ["r²SCAN+rVV10 single point with band energies, 5 runs (11 atoms, 36 k-points): from 7 s (bands at 35 k-points) to 18 s (bands at 320 k-points) on 16 vCPUs (Intel Xeon), summing to 64 s.", "r²SCAN+rVV10 single point with band energies (11 atoms, 36 k-points, bands at 1 k-point): 7 s on 4 vCPUs (Intel Xeon).", "BoltzTraP2, band interpolation and Boltzmann transport (11 atoms, 5 bands, 144 irreducible k-points): 5 s on 4 vCPUs (AMD EPYC).", "Together these used 18 vCPU-minutes."]}}